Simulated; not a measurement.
{"formula": "ZnSnO3", "space_group": "Pnma", "property": "spin–orbit splittings at the band edges", "method": {"name": "r²SCAN with spin–orbit coupling", "program": "dft", "known_error": "In our tests on 11 semiconductors with no atom heavier than tellurium, r²SCAN's split-off energies were typically 5% under the measured ones (in Carrier and Wei, arXiv:cond-mat/0403409), while its gaps are usually too narrow, and its spin splittings have had only one test against measurement (Sakano et al., arXiv:1205.3005)."}, "notes": ["The bands, and so the gap, were made self-consistent with spin–orbit coupling, with no atom moved.", "The crystal has an inversion, which with time reversal keeps every level twofold, so no band's spins are split.", "Coordinates of k are in the reciprocal axes of the conventional cell.", "The remaining notes are on the crystal's structure and ground state.", "The gap of an oxide of Zn, Cd, In or tetravalent Sn in r²SCAN is often half the real one."], "caution": "The crystal's structure or ground state is in some doubt; see the notes after the results.", "structure": {"cell": {"a": 5.323, "b": 7.809, "c": 5.292}, "sites": [["Zn", "4c", 0.0293, 0.25, 0.4927], ["Sn", "4a", 0, 0, 0], ["O", "4c", 0.4077, 0.25, 0.3735], ["O", "8d", 0.1727, 0.5701, 0.3317]], "relaxed_in": "r²SCAN", "starting_structure": "a calculated one from the Open Quantum Materials Database"}, "values": {"r²SCAN_gap_without_the_coupling_eV": 2.03, "r²SCAN_gap_with_the_coupling_eV": 2.03, "valence_top_at": "near k = (0, 0, 0.17)", "conduction_bottom_at": "Γ", "valence_spin_splitting_meV": 0, "valence_spin_splitting_coefficient_α_eV_Å": 0, "conduction_spin_splitting_meV": 0, "conduction_spin_splitting_coefficient_α_eV_Å": 0}, "measured": ["Measured on ZnSnO3 (phase not stated): band gap 3.5 eV (1e+20 carriers per cm³).", "Measured on ZnSnO3 (R-3): band gap 3.7 eV (powder, optical absorption)."], "ground_state": {"method": "r²SCAN", "program": "dft", "energy_above_hull_meV_per_atom": 73, "magnetic_order": "none"}, "notes_on_the_results": {"notes": ["Without the coupling, neither edge is a threefold level that lies clear of the other bands, so no split-off energy is given.", "The remaining notes are on the crystal's structure and ground state.", "Another structure of this formula, one from the Materials Project in space group R3c, lies 41 meV per atom below the crystal."]}, "run_times": {"this_property": ["r²SCAN+SOC single point with band energies (20 atoms, 36 k-points, with a search for the band edges over many further k-points): 12 s on 16 vCPUs (AMD EPYC)."]}}